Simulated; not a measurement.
{"formula": "Ba3Al2Si3", "space_group": "Cmcm", "property": "orbital make-up of the electronic states", "method": {"name": "r²SCAN, with Löwdin's projections of the states", "program": "our DFT code", "known_error": "In our tests on 61 crystals, our DFT code and VASP agreed within 0.05 eV on a centre and 1 point on a share nine times in ten, but another choice of orbitals often changes a share by 10 to 60% of itself, and typically moves a centre by 0.1 eV, or by 0.3 for an early metal's d and 0.7 for a metal's p."}, "notes": ["Our DFT code projects the states on free atoms' orbitals, made orthogonal by Löwdin's method, and our own script averages over energy, so counts and shares are approximate.", "A shell's centre is the mean energy of the middle 80% of its filled states, over all its element's atoms, and its marks are the means around their 10% and 90% points. Its count includes its share of the bonds, so a formally empty shell has one too.", "Energies are from the Fermi level, and states are counted down to −17 eV. A shell may have gaps between its marks, so its centre is a mean and needn't be a level. Weight in a distant band can pull a mark far out, and the centre too.", "Densities of states are of both spins, and are converged to about 5%, except beside narrow peaks and in dips. Those at the Fermi level are averaged over about 0.1 eV, so beside a steep edge they take in its tail.", "The rest of the states lies in shells that aren't named, such as most elements' outer s, or in no orbital, as between the atoms. Most metals' empty p shells aren't projected on, so their neighbours' counts and shares take in part of that weight.", "The empty d shell of Ba is projected on for the shares, and not for the counts.", "The d shell of Ba is wide enough to take in part of the neighbours' states, so its weight at the Fermi level can be too high.", "These states are calculated without spin–orbit coupling, which would split Ba 5p."], "values": {"filled_shells": {"Ba 5p": {"electrons_per_atom": 5.9, "centre_eV": -14.0, "lower_mark_eV": -14.4, "upper_mark_eV": -13.2}, "Al 3p": {"electrons_per_atom": 2.3, "centre_eV": -3.73, "lower_mark_eV": -9.4, "upper_mark_eV": -1.2}, "Si 3p": {"electrons_per_atom": 3.6, "centre_eV": -2.13, "lower_mark_eV": -5.4, "upper_mark_eV": -0.7}}, "states_at_the_fermi_level_per_eV_per_atom": 0.2, "mean_states_per_eV_per_atom_in_ranges_from_the_fermi_level": {"−1.5 to 0 eV": 0.46, "−0.3 to 0 eV": 0.19, "0 to 0.3 eV": 0.26, "0 to 1.5 eV": 0.47}, "shares_at_the_fermi_level_percent": {"Ba 5d": 41, "Si 3p": 35, "Al 3p": 8, "the rest": 16}, "states_at_the_fermi_level_per_eV_per_atom_of_its_element": {"Ba 5d": 0.21, "Al 3p": 0.065, "Si 3p": 0.18}}, "structure": {"cell": {"a": 4.589, "b": 12.981, "c": 15.193}, "sites": [["Ba", "4c", 0, 0.1423, 0.25], ["Ba", "8f", 0, 0.4276, 0.1034], ["Al", "8f", 0, 0.2666, 0.5959], ["Si", "4c", 0, 0.8279, 0.25], ["Si", "8f", 0, 0.1592, 0.0442]], "relaxed_in": "r²SCAN", "starting_structure": "a calculated one from the Alexandria database"}, "ground_state": {"method": "r²SCAN", "program": "our DFT code", "energy_above_hull_meV_per_atom": 54, "magnetic_order": "none"}, "notes_on_the_results": {"notes": ["Within 1.5 eV of the Fermi level the density of states, per eV and atom and averaged over about 0.1 eV, is highest (0.92) at the lower end of that range. Within 1.5 eV of the Fermi level it is lowest (0.16) at −0.10 eV."]}, "run_times": {"this_property": ["Our DFT code, r²SCAN single point with density of states, 2 runs (16 atoms, 192 k-points, 1,125-point k-mesh for the density of states): 60 to 64 s each on 16 vCPUs (AMD EPYC).", "Of these, the runs added for the analysis of the shells (methods run: r²SCAN) used 17 vCPU-minutes.", "Of these, the runs added for the analysis of the Fermi level (methods run: r²SCAN) used 16 vCPU-minutes.", "A calculation may also rest on runs that weren't added for it."]}}